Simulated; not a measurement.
{"formula": "CoSe", "space_group": "Pmmn", "property": "electric field gradients and quadrupole couplings", "method": {"name": "r²SCAN+rVV10", "program": "dft", "known_error": "In our tests on 74 crystals, none a known magnet or with a U, 83 quadrupole couplings lay typically 10% from the measured ones, but small ones can be far off, and in four salts with nearly degenerate d orbitals Fe's Mössbauer splittings were mostly 1.6 to 3 times too large."}, "notes": ["The gradients are for atoms at rest. Vzz is the tensor's principal value of largest size. A coupling is the size of eQVzz/h, for the isotope's tabulated quadrupole moment Q (Stone, IAEA, INDC(NDS)-0833, 2021).", "The gradients are those of the magnetic state, whose order, uneven filling of the orbitals or slight distortion can give a site a gradient or an asymmetry that the structure's symmetry forbids. Where it makes a site's atoms differ, the largest is given. An NQR line leaves out the hyperfine field of that order, which would split it.", "The remaining notes are on the crystal's structure and ground state.", "Without a U, r²SCAN+rVV10 can turn an insulating sulfide or selenide with moments into a metal, as r²SCAN did GaV₄S₈ in our tests, though most such metals had no gap in HSE06 either.", "r²SCAN+rVV10 can give a metal moments that are too large, or that the real one lacks, and can choose the wrong order.", "r²SCAN puts the magnetic metals Cr, Fe and Co too low in energy beside many of their compounds, so this crystal's energy above the hull may be too high."], "caution": "Some of these results are doubtful; see the notes after them.", "values": {"sites": {"Co": {"Vzz_1e21_V_per_m2": -3.25, "asymmetry": 0.24, "Vzz_axis": "at 79° to its shortest bond (to Se)", "isotope": "59Co", "quadrupole_coupling_size_MHz": 33.0, "highest_NQR_line_MHz": 7.02}, "Se": {"Vzz_1e21_V_per_m2": -4.71, "asymmetry": 0.67}}}, "structure": {"origin_choice": 2, "cell": {"a": 3.663, "b": 3.839, "c": 5.425}, "sites": [["Co", "2a", 0.25, 0.25, 0.0166], ["Se", "2b", 0.25, 0.75, 0.2646]], "relaxed_in": "r²SCAN+rVV10", "starting_structure": "a calculated one from the Alexandria database"}, "ground_state": {"method": "r²SCAN+rVV10", "program": "dft", "energy_above_hull_meV_per_atom": 101, "magnetic_order": "antiferromagnetic"}, "notes_on_the_results": {"notes": ["By Löwdin's projections, Co's d orbitals hold 7.73 electrons, and dxy + dx²−y² − (dxz + dyz)/2 − dz² is −0.10, with z along the axis of Vzz. These counts move charge from anions to cations, so they compare only between sites with like neighbours, and to about 0.03 electron. A positive imbalance makes Vzz more positive, but uneven p orbitals, which aren't counted, often outweigh it.", "At Se, a coarser mesh of k-points may change the gradient by up to a quarter, or by 0.04 × 10²¹ V/m² where it is small.", "The remaining notes are on the crystal's structure and ground state.", "The crystal's relaxation began in space group P2_1/m with 4 atoms in the primitive cell, and ended within 0.03 Å of the higher symmetry of space group Pmmn.", "Another structure of this formula, one built by analogy with a form of MnSe, in space group F-43m, lies 69 meV per atom below the crystal.", "Another structure of this formula, one from the Materials Project in space group P6_3/mmc, lies 35 meV per atom below the crystal.", "In its magnetic order, a distortion strains the crystal by up to 1.0%, which is averaged out in the structure that is given."]}, "run_times": {"this_property": ["r²SCAN+rVV10 single point with electric field gradients, 2 runs (8 atoms, spin-polarised): 2.5 min (1,440 k-points) and 15 min (3,042 k-points) on 16 vCPUs.", "r²SCAN+rVV10 single point (8 atoms, 640 k-points, spin-polarised): 83 s on 16 vCPUs (AMD EPYC).", "Together these used 4.9 vCPU-hours."]}}